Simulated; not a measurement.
{"formula": "La6P2TeS3", "space_group": "C2/m", "property": "orbital make-up of the electronic states", "method": {"name": "r²SCAN+rVV10, with Löwdin's projections of the states", "program": "our DFT code", "known_error": "In our tests on 61 crystals, our DFT code and VASP agreed within 0.05 eV on a centre and 1 point on a share nine times in ten, but another choice of orbitals often changes a share by 10 to 60% of itself, and typically moves a centre by 0.1 eV, or by 0.3 for an early metal's d and 0.7 for a metal's p."}, "notes": ["Our DFT code projects the states on free atoms' orbitals, made orthogonal by Löwdin's method, and our own script averages over energy, so counts and shares are approximate.", "A shell's centre is the mean energy of the middle 80% of its filled states, over all its element's atoms, and its marks are the means around their 10% and 90% points. Its count includes its share of the bonds, so a formally empty shell has one too.", "Energies are from the Fermi level, and states are counted down to −12 eV, or −17 for La 5d, P 3p, Te 5s, Te 5p and S 3p. A shell may have gaps between its marks, so its centre is a mean and needn't be a level. Weight in a distant band can pull a mark far out, and the centre too.", "Densities of states are of both spins, and are converged to about 5%, except beside narrow peaks and in dips. Those at the Fermi level are averaged over about 0.1 eV, so beside a steep edge they take in its tail.", "The rest of the states lies in shells that aren't named, such as most elements' outer s, or in no orbital, as between the atoms. Most metals' empty p shells aren't projected on, so their neighbours' counts and shares take in part of that weight.", "The d shell of La is wide enough to take in part of the neighbours' states, so its weight in the filled states and at the Fermi level can be too high.", "The f shell of La is empty in the free atom, so its count is mixed in from other states, and its weight in the filled states and at the Fermi level depends much on the projection.", "These states are calculated without spin–orbit coupling, which would split Te 5p."], "structure": {"cell": {"a": 18.512, "b": 4.259, "c": 8.547, "beta": 102.62}, "sites": [["La", "4i", 0.1683, 0, 0.5803], ["La", "4i", 0.1751, 0, 0.0956], ["La", "4i", 0.4971, 0, 0.7263], ["P", "4i", 0.3327, 0, 0.666], ["Te", "2a", 0, 0, 0], ["S", "2c", 0, 0, 0.5], ["S", "4i", 0.3365, 0, 0.1658]], "relaxed_in": "r²SCAN+rVV10", "starting_structure": "a calculated one from the Alexandria database"}, "values": {"filled_shells": {"La 5d": {"electrons_per_atom": 2.0, "centre_eV": null, "lower_mark_eV": null, "upper_mark_eV": -0.4}, "La 4f": {"electrons_per_atom": 0.2, "centre_eV": -2.45, "lower_mark_eV": -4.8, "upper_mark_eV": -0.2}, "P 3p": {"electrons_per_atom": 3.8, "centre_eV": -2.67, "lower_mark_eV": -3.3, "upper_mark_eV": -2.4}, "Te 5s": {"electrons_per_atom": 1.5, "centre_eV": -12.09, "lower_mark_eV": -12.2, "upper_mark_eV": -12.0}, "Te 5p": {"electrons_per_atom": 4.3, "centre_eV": -3.84, "lower_mark_eV": -5.0, "upper_mark_eV": -3.1}, "S 3p": {"electrons_per_atom": 4.5, "centre_eV": -4.52, "lower_mark_eV": -5.1, "upper_mark_eV": -3.5}}, "states_at_the_fermi_level_per_eV_per_atom": 0.4, "mean_states_per_eV_per_atom_in_ranges_from_the_fermi_level": {"−1.5 to 0 eV": 0.22, "−0.3 to 0 eV": 0.35, "0 to 0.3 eV": 0.52, "0 to 1.5 eV": 0.83}, "shares_at_the_fermi_level_percent": {"La 5d": 72, "La 4f": 15, "P 3p": 3, "S 3p": 3, "Te 5p": 1, "the rest": 5}, "states_at_the_fermi_level_per_eV_per_atom_of_its_element": {"La 5d": 0.58, "La 4f": 0.12, "P 3p": 0.075, "Te 5s": 0.002, "Te 5p": 0.06, "S 3p": 0.05}}, "ground_state": {"method": "r²SCAN+rVV10", "program": "our DFT code", "energy_above_hull_meV_per_atom": 35, "magnetic_order": "none"}, "notes_on_the_results": {"notes": ["Part of La 5d lies far down, among the s bands, which pull its lower mark down to −8.9 eV, and can pull its centre too, which comes out at −3.26 eV, so neither is given as a value.", "Within 1.5 eV of the Fermi level the density of states, per eV and atom and averaged over about 0.1 eV, is highest (2.12) at the upper end of that range. Within 1.5 eV of the Fermi level it is lowest (0.012) at the lower end of that range."]}, "run_times": {"this_property": ["Our DFT code, r²SCAN+rVV10 single point with density of states (12 atoms, 405 k-points, 2,048-point k-mesh for the density of states): 1.7 min on 16 vCPUs (AMD EPYC)."]}}